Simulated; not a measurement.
{"solid": "ZrSi", "about": "A crystal that was calculated as a possible film or rival in conductors' atomic layer deposition. It may be unstable, or no solid at these temperatures. It was relaxed from 2 structures of databases, of which the lowest goes on, with no shaking. No other forms were searched, so this needn't be the lowest or the usual one.", "method": "Plane-wave PAW DFT, with no Hubbard U or spin–orbit coupling. rev-vdW-DF2 made the structures, and the other functionals are single points on those. Each energy had a search for lower electronic states, and is extrapolated to no smearing. optB88-vdW is close kin to rev-vdW-DF2, so their agreement shows little, and RPBE has no dispersion, which leaves layered and molecular crystals strained or unbound. Every functional's thermal terms come from rev-vdW-DF2's harmonic phonons (by phonopy), at a fixed volume, with no electronic, magnetic or configurational entropy. Melting, sublimation and other changes of phase are ignored.", "lab_check": "Against 26 measured enthalpies of formation of silicides and aluminides, the mean absolute error was 0.032 eV an atom (5.9% of the mean size) in rev-vdW-DF2, 0.046 (8.6%) in r²SCAN+rVV10, 0.049 (9.1%) in optB88-vdW and 0.026 (4.8%) in RPBE. In rev-vdW-DF2, 226 differences between them of over 0.1 eV an atom (0.29 on average) were 15% off, and 100% had the right sign. So rev-vdW-DF2 met our pass mark (0.07 eV an atom and 15%, with differences under 50% off and 85% right in sign). Other solids weren't checked.", "formation_in_eV_an_atom": {"from": "solid Zr and solid Si", "static_energy": {"rev-vdW-DF2": -0.934, "r²SCAN+rVV10": -1.012, "optB88-vdW": -0.865, "RPBE": -0.919}, "agreement_on_that": "The methods agree on the sign, and range over 0.15 eV an atom, or 16% of their mean.", "enthalpy_at_298_K": {"rev-vdW-DF2": -0.934, "r²SCAN+rVV10": -1.012, "optB88-vdW": -0.866, "RPBE": -0.919}, "free_energy_at_200_°C": {"rev-vdW-DF2": -0.907, "r²SCAN+rVV10": -0.986, "optB88-vdW": -0.839, "RPBE": -0.892}, "free_energy_at_300_°C": {"rev-vdW-DF2": -0.902, "r²SCAN+rVV10": -0.98, "optB88-vdW": -0.833, "RPBE": -0.886}, "free_energy_at_400_°C": {"rev-vdW-DF2": -0.896, "r²SCAN+rVV10": -0.974, "optB88-vdW": -0.828, "RPBE": -0.881}}, "in_rev-vdW-DF2": {"space_group": "Cmcm (63)", "volume_in_Å³_an_atom": 17.57, "shortest_distances_in_Å": {"Si–Si": 2.452, "Si–Zr": 2.737, "Zr–Zr": 3.377}, "structure": {"cell": {"a_Å": 5.312, "b_Å": 5.312, "c_Å": 3.76, "alpha": 90.0, "beta": 90.0, "gamma": 138.507}, "fractional_positions": "Zr 0.1453 0.8547 0.2500; Zr 0.8547 0.1453 0.7500; Si 0.4208 0.5792 0.2500; Si 0.5792 0.4208 0.7500"}, "other_forms": [{"space_group": "Pnma (62)", "higher_by_eV_an_atom": 0.001}], "phonons": {"atoms_in_the_supercell": 28, "highest_in_cm⁻¹_with_no_LO–TO_splitting": 410, "zero_point_energy_in_eV_an_atom": 0.046, "entropy_at_298_K_in_J/K_a_mole_of_formula_units": 48.2}}, "run_times": ["rev-vdW-DF2 relaxation of a crystal, 2 runs (4 to 8 atoms): 15 to 53 s each on 16 vCPUs (AMD EPYC, Intel Xeon).", "rev-vdW-DF2 single point, with a search for lower electronic states, 2 runs (4 to 8 atoms): 46 to 53 s each on 16 vCPUs (Intel Xeon).", "r²SCAN+rVV10 single point, with a search for lower electronic states (4 atoms): 17 s on 16 vCPUs (AMD EPYC).", "optB88-vdW single point, with a search for lower electronic states (4 atoms): 53 s on 16 vCPUs (Intel Xeon).", "RPBE single point, with a search for lower electronic states (4 atoms): 11 s on 16 vCPUs (AMD EPYC).", "rev-vdW-DF2 forces for phonopy's finite displacements, in the DFT code (28 atoms): 28 s on 16 vCPUs (AMD EPYC)."]}